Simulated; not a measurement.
{"formula": "Al2Ge2O7", "space_group": "C2/c", "property": "point defect", "of": {"defect": "interstitial Al"}, "method": {"name": "r²SCAN supercell at one k-point, searched from several starting structures in PBEsol, corrected for its size, and set against HSE06's band edges", "program": "VASP 6.6.1, with our DFT code for the band edges and the permittivity, and pydefect 0.10.1 for the correction", "known_error": "This sort of defect wasn't checked systematically, but donors' levels deeper than 0.1 eV were 0.4 eV from measured ones on average, and anion vacancies' 0.6 eV; formation energies were 0.5 eV off for Schottky and Frenkel pairs, nearly all in halides, and a like calculation of neutral oxygen vacancies was 0.8 eV off."}, "notes": ["Charges from +3 to +1 were calculated, in a supercell of 88 atoms whose images lie 9.8 Å apart. There, at one mean-value k-point, away from Γ, VASP relaxed nine defect structures with PBEsol, and then, with r²SCAN, the best at each charge that the defect held. A relaxation stops, often at its first step in the second functional, once it is predicted to gain under 4 meV more in the first or 8 meV in the second, and that gain is counted. One that runs out of steps may have up to 50 meV left. The size correction (after Kumagai and Oba) uses a static permittivity of 6.1 to 9.1 by axis.", "The remaining notes are on the crystal's structure and ground state.", "The gap in r²SCAN is typically 20 to 30% too narrow, by our tests."], "caution": "Some of these results are doubtful; see the notes after them.", "structure": {"cell": {"a": 7.159, "b": 7.742, "c": 9.716, "beta": 110.5}, "sites": [["Al", "8f", 0.1706, 0.0769, 0.4788], ["Ge", "8f", 0.2406, 0.2518, 0.7945], ["O", "4e", 0, 0.6657, 0.25], ["O", "8f", 0.1008, 0.0831, 0.1026], ["O", "8f", 0.2111, 0.2723, 0.3714], ["O", "8f", 0.2135, 0.4314, 0.1016]], "relaxed_in": "r²SCAN", "starting_structure": "a measured one from the Crystallography Open Database"}, "values": {"host_band_gap_eV": 5.62, "stable_charges": null, "transition_levels": [{"charges": "+3/+2", "above_valence_band_eV": null, "below_conduction_band_eV": null}, {"charges": "+2/+1", "above_valence_band_eV": null, "below_conduction_band_eV": null}, {"charges": "+1/0", "above_valence_band_eV": 5.52, "below_conduction_band_eV": 0.1, "kind": "shallow donor"}], "formation_energy_with_fermi_level_at_valence_band_top_eV": {"+3": -5.63, "+2": null, "+1": 1.29, "0": 6.81}, "formation_energy_with_fermi_level_in_mid_gap_eV": null, "growth_for_these_energies": {"favours_the_defect": "most", "chemical_potentials_from_elements_at_0_K_eV": {"Al": -4.23}, "in_equilibrium_with": ["the phases into which the crystal would decompose, in its place", "elemental Ge", "solid Al₂GeO₅ (structure by analogy)"]}, "opposite_growth": {"chemical_potentials_from_elements_at_0_K_eV": {"Al": -6.67}, "in_equilibrium_with": ["the phases into which the crystal would decompose, in its place", "O₂ gas at 1000 K and 1 bar", "solid GeO₂ from the Materials Project"], "adds_to_formation_energy_eV": 2.44}, "unpaired_electrons": {"+3": 0, "+2": 1, "+1": 0}}, "ground_state": {"method": "r²SCAN", "program": "our DFT code", "energy_above_hull_meV_per_atom": 28, "magnetic_order": "none"}, "notes_on_the_results": {"notes": ["Aligned by the mean electrostatic potential, HSE06's valence-band top lies 0.86 eV below r²SCAN's, and its conduction-band bottom 0.30 eV above r²SCAN's, whose gap is 4.46 eV with the supercell's settings. Unless it is said below, a deep level stays put while those edges move, so its depth changes by that edge's shift.", "The charges' crossing (+3/+1) lies 3.46 eV above the valence-band top. The level (+1/0) is shallow: no supercell had that charge, and a hydrogen-like model with a calculated band mass of 0.4 free-electron masses binds it by roughly 0.1 eV.", "At a charge of +3, it has 4 O at 1.73 to 1.86 Å. At a charge of +1, it has 5 O at 1.72 to 2.04 Å, and one O atom has moved 1.2 Å towards it. At a charge of +2 the defect has the localised electron. 39% of its orbital is on one Ge, with 48% in all on four O nearby. The Ge's 5 bonds to O, of 1.71 to 2.17 Å, lengthen by between 0.05 and 0.43 Å. At one O, the angle between its two bonds closes from 141° to 120°. Farther out, one Al at 2.93 Å moves most, by 0.94 Å.", "These energies put the crystal 28 meV per atom above its competing phases of other formulas, which is within the functional's error, so it is taken as level with them, which narrows the chemical potentials' range or fixes them. From its element at 0 K, whatever else that would form, it costs 4.23 eV less.", "The following capture's numbers are only for information, and aren't settled, since the energy of one of its two charges isn't. At a charge of +2 the defect can capture a hole from the valence-band top, which frees 2.90 eV. The atoms then move, by 7.3 amu^½ Å in mass-weighted distance, and give 2.19 eV to phonons, so the emission peaks at 0.71 eV. Of that relaxation, 0.46 eV is the correction for the cell's size, mostly for the ions' polarisation beyond it. The motion and its forces are only those within the cell. By the forces that set off that motion, the phonons' mean energy is 53 meV, and so the Huang–Rhys factor is 41. That makes the band 0.80 eV wide at half its height in the cold, and 0.91 eV at 300 K. The two states' parabolas cross 0.06 eV up, which is the classical barrier to capture without light. Any error in HSE06's gap passes into these energies.", "No run was made at a charge of 0, so a deeper state there isn't ruled out. No run was made at a negative charge, since the search stops where PBEsol shows no level of the defect's own for more electrons, so such a state isn't ruled out.", "At a charge of +2 the electron is loosely trapped. In our tests such ones came out up to 1.1 eV deeper than in HSE06, so that charge's energy and levels aren't settled. That charge may be the lowest in mid-gap, so the energy there isn't settled.", "These numbers aren't settled, and are only for information. The charges that came out stable are +3, +2, +1 and 0. With the Fermi level at the valence-band top, the formation energy came out at −2.73 eV at a charge of +2. A localised carrier's energy is from an orbital of the distorted cell without it, and moves with its band edge from r²SCAN to HSE06. Counted from the valence-band top, the runs put the level (+3/+2) at 2.90 eV and the level (+2/+1) at 4.02 eV. In mid-gap the formation energy came out at 2.80 eV.", "O₂ is taken as no richer than at 1000 K and 1 bar, and all else is at 0 K. With the Fermi level less than 1.88 eV above the valence-band top its energy is below zero, so it would form until it had pushed the Fermi level back.", "The size correction reaches 2.8 eV, so the energy at a charge of +3 is less sure. Only its likeliest places were calculated, so a lower one may have been missed. Only the nearest neighbours are listed, so longer bonds may be left out. HSE06 often makes so wide a gap too narrow, by a few tenths of an eV or, in the widest, by over 2 eV, so levels may lie further from one edge or both than is given, and one just inside the true gap may be missed. The edges' error also passes into the formation energies of charged states, and of those with a shallow or localised carrier."]}, "run_times": {"this_property": ["Our DFT code, r²SCAN single point (22 atoms, 45 k-points): 7 s on 4 vCPUs (AMD EPYC 9R45).", "Our DFT code, HSE06 single point with band energies (22 atoms, 30 k-points, bands at 1 k-point): 48 s on 16 vCPUs (AMD EPYC).", "Our DFT code, r²SCAN single point with band energies (22 atoms, 75 k-points, bands at 4 k-points): 14 s on 4 vCPUs (AMD EPYC).", "Our DFT code, r²SCAN DFPT Γ-point phonons, permittivity and Born charges with their ground state (22 atoms, 45 k-points, further k-points of its own for the field's response): 35 s on 16 vCPUs (AMD EPYC).", "pydefect, finite-size charge corrections, 20 runs: 2 to 5 s each on 4 vCPUs, summing to 59 s.", "Its runs, timed or not, include those on the perfect crystal, and any on an element, but not those behind its hull of competing phases."]}}